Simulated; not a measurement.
{"formula": "AlGeBr5", "space_group": "Cc", "property": "spin–orbit splittings at the band edges", "method": {"name": "r²SCAN with spin–orbit coupling", "program": "dft", "known_error": "In our tests on 11 semiconductors with no atom heavier than tellurium, r²SCAN's split-off energies were typically 5% under the measured ones (in Carrier and Wei, arXiv:cond-mat/0403409), while its gaps are usually too narrow, and its spin splittings have had only one test against measurement (Sakano et al., arXiv:1205.3005)."}, "notes": ["The bands, and so the gap, were made self-consistent with spin–orbit coupling, with no atom moved.", "Coordinates of k are in the reciprocal axes of the conventional cell.", "The remaining notes are on the crystal's structure and ground state.", "The gap of a halide in r²SCAN+rVV10 is typically 25 to 35% too narrow, by our tests."], "caution": "The crystal's structure or ground state is in some doubt; see the notes after the results.", "structure": {"cell": {"a": 11.198, "b": 9.168, "c": 10.116, "beta": 116.74}, "sites": [["Al", "4a", 0, 0.1879, 0], ["Ge", "4a", 0.2522, 0.2087, 0.7304], ["Br", "4a", 0.0852, 0.3001, 0.5077], ["Br", "4a", 0.1273, 0.3124, 0.9101], ["Br", "4a", 0.1442, 0.0614, 0.2156], ["Br", "4a", 0.3382, 0.4479, 0.3204], ["Br", "4a", 0.4198, 0.1231, 0.5941]], "relaxed_in": "r²SCAN+rVV10", "starting_structure": "a calculated one from the Alexandria database"}, "values": {"r²SCAN_gap_without_the_coupling_eV": 3.11, "r²SCAN_gap_with_the_coupling_eV": 3.07, "valence_top_at": "near k = (0.03, 0.04, 0.01)", "conduction_bottom_at": "near k = (0.22, 0, 0.24)", "valence_spin_splitting_meV": 10, "valence_spin_splitting_coefficient_α_eV_Å": 0.22, "conduction_spin_splitting_meV": 15}, "ground_state": {"method": "r²SCAN+rVV10", "program": "dft", "energy_above_hull_meV_per_atom": 51, "magnetic_order": "none"}, "notes_on_the_results": {"notes": ["Without the coupling, neither edge is a threefold level that lies clear of the other bands, so no split-off energy is given.", "Spins at the valence edge: the band's two branches lie 9.9 meV apart. The edge lies 0.037 Å⁻¹ from Γ, where time reversal makes them meet, and 2.0 meV higher than the band there. Near Γ they part by 2αk, with a linear coefficient α of 0.22 eV Å roughly along [2 0 1] and next to nothing across it. The edge's offset is partly in a direction with less splitting, and parts the levels only as 0.022 Å⁻¹ would at the largest α. The spins keep mostly to one axis, along [0 1 0]. Their component along it makes up 99% of their squared length, with each direction of k weighted by its splitting squared. Rashba's pattern makes up 42% of the spins' squared length, with the same weights.", "Spins at the conduction edge: the band's two branches lie 15 meV apart. The edge lies 0.174 Å⁻¹ from the zone-boundary point k = (0, 0, 0.5), where time reversal makes them meet, and 232 meV lower than the band there. That is more than the splitting, so the edge has been moved by something else, and no linear coefficient describes it.", "The remaining notes are on the crystal's structure and ground state.", "The crystal's relaxation moved far from the starting structure."]}, "run_times": {"this_property": ["r²SCAN single point (14 atoms, 30 k-points): 27 s on 4 vCPUs (Intel Xeon).", "r²SCAN single point (14 atoms, 98 k-points): 12 s on 16 vCPUs (Intel Xeon).", "r²SCAN single point with band energies (14 atoms, 30 k-points, bands at 43 k-points): 17 s on 16 vCPUs (Intel Xeon).", "r²SCAN single point with band energies (14 atoms, 30 k-points, bands at 22 k-points): 53 s on 4 vCPUs (Intel Xeon).", "r²SCAN+SOC single point with band energies (14 atoms, 30 k-points, with a search for the band edges over many further k-points): 2.0 min on 16 vCPUs (Intel Xeon).", "Together these used 45 vCPU-minutes."]}}